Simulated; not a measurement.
{"material": "amorphous Al₀.₇Ta₀.₃O₁.₈ on monolayer MoTe₂", "family": "amorphous insulators on monolayer channels", "design": {"channel": "MoTe2", "host": "Al", "guest": "Ta", "share": 0.3, "nitrogen": 0}, "what": "one periodic stack of amorphous Al₀.₇Ta₀.₃O₁.₈ and monolayer MoTe₂, with two interfaces", "formula": "Al38Mo12Ta16H8O101Te24", "method": "A stack is periodic, with one perfect trigonal prismatic sheet of 12 formula units between the two faces of a film of the insulator. The film was melted and quenched alone by the learned potential PET-MAD, with every mass set to 25 u, and four hydrogens on each face, which extra anions balance (two H₂O in an oxide). Restraints kept it within 21 Å, the anions apart, and each hydrogen on an anion near its face. That potential, with D3's dispersion, laid the sheet on the film and set the stack's height. Then r²SCAN+rVV10 relaxed its atoms for up to about eight steps at Γ, and r²SCAN at one other k-point lined up the sheet and the film's middle by the potentials at their atoms. The insulator's edges are medians over 6 cells of the glass alone, which PET-MAD quenched and r²SCAN relaxed. They are from PBE0 with 1/ε∞ of exact exchange, in one snapshot of PET-MAD's zero-point and 300 K vibrations. The sheet is cut from the 2H crystal, as r²SCAN+rVV10 relaxes that. Its edges are the free sheet's in HSE06, each moved as spin–orbit coupling moves r²SCAN's. The code is our DFT code, but for the crystal, the spin–orbit shifts and the glass's ε∞, which are VASP's.", "check_against_measurements": {"summary": "This method failed its check, against 20 barriers for holes by photoemission on MoS₂ and WS₂ of one or more layers. A change of insulator was 1.31 eV off (root mean square), where 0.5 was allowed and predicting no change gives 1.28. The values were 1.0 eV off, and the worst, one each of TiO₂ and ZnO, 2.5 eV. Three changes of channel on silica were 0.95 eV off, against 0.57. Six conduction edges by internal photoemission were from 0.4 eV too low to 1.4 eV too high. These figures are from before hydrogen was tethered to the anions in the melt. The channel's gap, which the barrier for electrons subtracts, is unchecked, as are the density, the permittivity and the bonds.", "properties": {}}, "caveats": ["The barriers rest on the dipoles of the film's faces, which the potential and the assumed amount of hydrogen set, and the standard errors leave that out. The potential feels no long-range field, and nothing keeps a film unpolarised. So a stack's barriers are for the film's middle, between faces whose own can differ by 2 eV. An insulator that is grown on a sheet may meet it quite differently, and its screening of the sheet's gap isn't included.", "A stack has a gap if r²SCAN gives it over 0.3 eV at its one k-point. The others are averaged in, and the mean is unsound if they are the majority.", "By our own rule, a cell is partly crystallised if its cations' strongest Bragg peak is over half a perfect crystal's. Glassy ones have 0.15 to 0.4 of it, and some lie between.", "The hybrid's gaps of these glasses can miss those of real films by about 2 eV either way. Silica's is 9.9 eV against a measured 8.9 (Afanas'ev and Stesmans, 2000).", "The quick quench leaves defects in some films, such as molecules of water, or silicon with under four anions."], "this_stack": {"electron_barrier_ev": 1.384, "hole_barrier_ev": 3.887, "r2scan_gap_at_one_k_point_ev": 1.404}, "mean_of_all_stacks": {"electron_barrier_ev": 1.264, "hole_barrier_ev": 4.007, "percent_with_a_gap": 100.0}, "partly_crystallised": false, "strongest_bragg_peak_of_the_cations": 0.227, "closest_pair_across_without_hydrogen": {"atoms": "Te–O", "angstrom": 3.0}, "hydrogens_on_no_anion": 0, "oxygens_with_two_or_more_hydrogens": 0, "quench_ps": 14.4, "structure_from_learned_potential": {"lattice_angstrom": [[12.271, 0.0, 0.0], [-6.135, 10.627, 0.0], [0.0, 0.0, 27.346]], "sites_fractional": [["Mo", 0.194, 0.6811, 0.0523], ["Te", 0.8604, 0.3469, 0.9901], ["Te", 0.8611, 0.3461, 0.1194], ["Mo", 0.3603, 0.013, 0.0536], ["Te", 0.025, 0.679, 0.9877], ["Te", 0.0283, 0.6812, 0.119], ["Mo", 0.1948, 0.1801, 0.0538], ["Te", 0.8596, 0.8463, 0.9875], ["Te", 0.8602, 0.8458, 0.1194], ["Mo", 0.3629, 0.5134, 0.0523], ["Te", 0.0291, 0.1785, 0.9879], ["Te", 0.0271, 0.1789, 0.1193], ["Mo", 0.5268, 0.8452, 0.0533], ["Te", 0.1934, 0.5113, 0.9869], ["Te", 0.1951, 0.5142, 0.116], ["Mo", 0.5272, 0.3463, 0.0543], ["Te", 0.1937, 0.0136, 0.9877], ["Te", 0.1932, 0.0125, 0.1192], ["Mo", 0.6935, 0.6799, 0.0534], ["Te", 0.3618, 0.3449, 0.9874], ["Te", 0.3606, 0.3475, 0.1192], ["Mo", 0.861, 0.0127, 0.0537], ["Te", 0.5285, 0.6803, 0.9867], ["Te", 0.5271, 0.6792, 0.119], ["Mo", 0.6929, 0.1789, 0.0544], ["Te", 0.3616, 0.8475, 0.9871], ["Te", 0.3599, 0.8457, 0.1187], ["Mo", 0.8599, 0.5141, 0.0547], ["Te", 0.5272, 0.1801, 0.9883], ["Te", 0.5262, 0.1787, 0.1197], ["Mo", 0.0264, 0.8467, 0.0533], ["Te", 0.6929, 0.5121, 0.9881], ["Te", 0.6933, 0.5138, 0.1199], ["Mo", 0.027, 0.3442, 0.0533], ["Te", 0.6944, 0.0128, 0.9885], ["Te", 0.6934, 0.0116, 0.1193], ["Al", 0.6699, 0.9775, 0.7687], ["Ta", 0.9346, 0.6481, 0.644], ["Al", 0.9018, 0.1003, 0.4608], ["O", 0.2057, 0.4387, 0.3315], ["O", 0.619, 0.3592, 0.728], ["O", 0.2406, 0.9518, 0.5296], ["O", 0.0622, 0.798, 0.6778], ["Ta", 0.4648, 0.4029, 0.5997], ["O", 0.7239, 0.2644, 0.3538], ["O", 0.6446, 0.2191, 0.6603], ["O", 0.2528, 0.2985, 0.8794], ["O", 0.1265, 0.0638, 0.6089], ["O", 0.8647, 0.1057, 0.5219], ["O", 0.817, 0.4709, 0.6133], ["O", 0.6682, 0.249, 0.4525], ["Ta", 0.7787, 0.2028, 0.8615], ["O", 0.8671, 0.1391, 0.6974], ["Al", 0.6839, 0.1591, 0.4056], ["Al", 0.7515, 0.8413, 0.2927], ["Al", 0.6103, 0.9595, 0.3247], ["O", 0.8978, 0.9955, 0.4174], ["Al", 0.8939, 0.6609, 0.5229], ["O", 0.5641, 0.5837, 0.5851], ["Al", 0.6275, 0.1868, 0.5968], ["Al", 0.269, 0.3726, 0.6711], ["Al", 0.1285, 0.9319, 0.3708], ["O", 0.8423, 0.5474, 0.3112], ["O", 0.9389, 0.3605, 0.596], ["O", 0.8367, 0.7141, 0.6261], ["O", 0.1805, 0.9689, 0.4339], ["O", 0.9814, 0.2063, 0.3417], ["O", 0.5941, 0.4915, 0.6583], ["O", 0.3093, 0.4079, 0.6052], ["Al", 0.8652, 0.4201, 0.5529], ["Ta", 0.0075, 0.0646, 0.5695], ["O", 0.7316, 0.5163, 0.8089], ["O", 0.1606, 0.2091, 0.687], ["O", 0.1985, 0.0141, 0.7085], ["Al", 0.1748, 0.2557, 0.4801], ["O", 0.3486, 0.0045, 0.8335], ["Ta", 0.1799, 0.5403, 0.5032], ["Ta", 0.0797, 0.3699, 0.2812], ["O", 0.3793, 0.6888, 0.4992], ["O", 0.7095, 0.8294, 0.2324], ["Al", 0.72, 0.4168, 0.4562], ["O", 0.2109, 0.523, 0.4338], ["O", 0.4595, 0.6003, 0.3834], ["O", 0.3718, 0.2845, 0.6531], ["O", 0.5224, 0.9517, 0.7931], ["Al", 0.6469, 0.3725, 0.8394], ["Al", 0.3369, 0.9813, 0.5812], ["O", 0.7888, 0.7131, 0.5354], ["O", 0.4141, 0.3428, 0.5374], ["O", 0.0555, 0.2431, 0.4404], ["O", 0.8922, 0.9778, 0.3092], ["O", 0.611, 0.8117, 0.4438], ["Ta", 0.5363, 0.8301, 0.4987], ["Ta", 0.3718, 0.9227, 0.3725], ["O", 0.1428, 0.4041, 0.6534], ["O", 0.8713, 0.7539, 0.7403], ["O", 0.195, 0.5516, 0.5745], ["O", 0.496, 0.0777, 0.5633], ["O", 0.6367, 0.8295, 0.3365], ["Ta", 0.3006, 0.5743, 0.376], ["O", 0.612, 0.0819, 0.8838], ["O", 0.7235, 0.1977, 0.738], ["Al", 0.2412, 0.1278, 0.6582], ["O", 0.7824, 0.1024, 0.8075], ["O", 0.1839, 0.7049, 0.5174], ["O", 0.7334, 0.2544, 0.5449], ["O", 0.9484, 0.9678, 0.7098], ["Al", 0.982, 0.0521, 0.3644], ["Al", 0.5668, 0.1389, 0.5019], ["O", 0.8267, 0.1696, 0.4227], ["O", 1.0, 0.2169, 0.2484], ["O", 0.5562, 0.9921, 0.487], ["O", 0.6223, 0.8198, 0.553], ["O", 0.6714, 0.7456, 0.6685], ["Al", 0.455, 0.9468, 0.7333], ["Al", 0.4542, 0.3202, 0.4806], ["Al", 0.163, 0.389, 0.5876], ["O", 0.1237, 0.063, 0.3551], ["O", 0.717, 0.6839, 0.3927], ["O", 0.1908, 0.3839, 0.5188], ["O", 0.8916, 0.3442, 0.817], ["O", 0.7122, 0.867, 0.7631], ["O", 0.5958, 0.2194, 0.8145], ["O", 0.2966, 0.1894, 0.7943], ["O", 0.5882, 0.4289, 0.4535], ["Al", 0.1532, 0.6749, 0.5865], ["O", 0.4576, 0.9244, 0.304], ["O", 0.622, 0.6671, 0.8516], ["O", 0.7768, 0.7103, 0.3008], ["O", 0.4402, 0.1661, 0.4816], ["Al", 0.8853, 0.1112, 0.2897], ["O", 0.4015, 0.0836, 0.3885], ["Al", 0.3529, 0.3243, 0.8312], ["Ta", 0.7142, 0.7467, 0.5883], ["O", 0.1068, 0.9117, 0.7863], ["Al", 0.0308, 0.885, 0.7278], ["O", 0.628, 0.5947, 0.7496], ["Al", 0.9745, 0.2794, 0.398], ["O", 0.0692, 0.5966, 0.6427], ["O", 0.3038, 0.8525, 0.7159], ["O", 0.0229, 0.218, 0.5899], ["Al", 0.2346, 0.8911, 0.6691], ["O", 0.5747, 0.0099, 0.3801], ["O", 0.3183, 0.0407, 0.6357], ["Al", 0.594, 0.2179, 0.749], ["O", 0.0066, 0.4593, 0.5078], ["Al", 0.0221, 0.4371, 0.6536], ["O", 0.9961, 0.6697, 0.5729], ["O", 0.7273, 0.1107, 0.6122], ["O", 0.9841, 0.7878, 0.3717], ["O", 0.1828, 0.4832, 0.2346], ["Al", 0.5747, 0.5427, 0.8122], ["O", 0.3261, 0.7266, 0.3581], ["O", 0.5151, 0.3898, 0.849], ["Al", 0.5557, 0.5923, 0.6937], ["O", 0.4437, 0.0874, 0.7404], ["O", 0.2607, 0.8263, 0.6093], ["O", 0.7294, 0.0601, 0.2872], ["O", 0.5985, 0.9763, 0.7062], ["O", 0.084, 0.105, 0.507], ["O", 0.881, 0.2025, 0.9062], ["Ta", 0.6752, 0.3955, 0.6616], ["O", 0.8149, 0.5049, 0.4016], ["Ta", 0.2741, 0.035, 0.7785], ["Al", 0.7866, 0.8319, 0.7184], ["Al", 0.718, 0.1176, 0.6775], ["O", 0.0295, 0.2299, 0.7641], ["Ta", 0.1764, 0.8373, 0.4801], ["O", 0.7409, 0.3534, 0.8856], ["O", 0.3027, 0.2515, 0.449], ["Al", 0.7725, 0.5918, 0.752], ["Al", 0.3219, 0.116, 0.4354], ["O", 0.3023, 0.8453, 0.4341], ["Al", 0.8569, 0.1959, 0.5721], ["O", 0.4048, 0.4635, 0.7957], ["Al", 0.5066, 0.0515, 0.8363], ["O", 0.8125, 0.4961, 0.5089], ["Al", 0.0074, 0.1331, 0.7118], ["Al", 0.6089, 0.7354, 0.3909], ["O", 0.9482, 0.4018, 0.2884], ["O", 0.3931, 0.5034, 0.7007], ["Ta", 0.8311, 0.6515, 0.3634], ["O", 0.002, 0.7464, 0.4765], ["O", 0.9529, 0.3979, 0.7111], ["O", 0.5766, 0.3219, 0.6], ["O", 0.2259, 0.8868, 0.3401], ["O", 0.8565, 0.9267, 0.5902], ["Ta", 0.8591, 0.4197, 0.345], ["O", 0.8249, 0.543, 0.6985], ["Ta", 0.9032, 0.2715, 0.7577], ["O", 0.985, 0.4226, 0.3842], ["H", 0.19, 0.4963, 0.1991], ["H", 0.4043, 0.8661, 0.2795], ["H", 0.6976, 0.8931, 0.2172], ["H", 0.789, 0.6752, 0.2711], ["H", 0.3851, 0.4748, 0.7614], ["H", 0.165, 0.2632, 0.8721], ["H", 0.8179, 0.4308, 0.8921], ["H", 0.6603, 0.7469, 0.8348]]}, "structure_after_r2scan": {"lattice_angstrom": [[12.271, 0.0, 0.0], [-6.135, 10.627, 0.0], [0.0, 0.0, 27.346]], "sites_fractional": [["Mo", 0.2415, 0.7131, 0.0545], ["Te", 0.9084, 0.3662, 0.9883], ["Te", 0.9081, 0.3624, 0.1233], ["Mo", 0.4224, 0.028, 0.0556], ["Te", 0.0738, 0.6965, 0.9865], ["Te", 0.0769, 0.6988, 0.1241], ["Mo", 0.2432, 0.2151, 0.0546], ["Te", 0.9095, 0.864, 0.9862], ["Te", 0.9093, 0.8634, 0.1239], ["Mo", 0.4284, 0.5296, 0.0537], ["Te", 0.075, 0.1955, 0.9858], ["Te", 0.0761, 0.1972, 0.1233], ["Mo", 0.5574, 0.8446, 0.0554], ["Te", 0.2431, 0.5295, 0.9936], ["Te", 0.2441, 0.5295, 0.1105], ["Mo", 0.5583, 0.3464, 0.056], ["Te", 0.2422, 0.0311, 0.9949], ["Te", 0.2417, 0.0322, 0.1148], ["Mo", 0.7419, 0.7141, 0.0551], ["Te", 0.4104, 0.3621, 0.9852], ["Te", 0.4083, 0.3638, 0.1239], ["Mo", 0.9249, 0.0294, 0.0553], ["Te", 0.5764, 0.698, 0.9851], ["Te", 0.574, 0.6942, 0.1236], ["Mo", 0.7407, 0.2096, 0.0555], ["Te", 0.4088, 0.8634, 0.9862], ["Te", 0.4071, 0.8613, 0.124], ["Mo", 0.9236, 0.5325, 0.0565], ["Te", 0.573, 0.1946, 0.9876], ["Te", 0.5745, 0.1947, 0.1241], ["Mo", 0.0604, 0.8487, 0.0552], ["Te", 0.7404, 0.5299, 0.996], ["Te", 0.7402, 0.5311, 0.1156], ["Mo", 0.0586, 0.3458, 0.0543], ["Te", 0.7402, 0.0267, 0.9956], ["Te", 0.7413, 0.0271, 0.1152], ["Al", 0.6645, 0.9753, 0.767], ["Ta", 0.9276, 0.6437, 0.645], ["Al", 0.8876, 0.0942, 0.462], ["O", 0.184, 0.4521, 0.322], ["O", 0.6084, 0.3531, 0.7267], ["O", 0.2296, 0.9474, 0.5308], ["O", 0.0552, 0.7968, 0.6771], ["Ta", 0.454, 0.3976, 0.5984], ["O", 0.7004, 0.255, 0.357], ["O", 0.6352, 0.2159, 0.6572], ["O", 0.252, 0.2974, 0.8806], ["O", 0.1176, 0.0582, 0.6095], ["O", 0.8581, 0.1019, 0.5235], ["O", 0.8157, 0.4643, 0.6156], ["O", 0.6439, 0.2348, 0.456], ["Ta", 0.7772, 0.198, 0.8621], ["O", 0.857, 0.1331, 0.6967], ["Al", 0.6665, 0.1503, 0.4078], ["Al", 0.7416, 0.8424, 0.2924], ["Al", 0.5994, 0.9607, 0.3247], ["O", 0.8865, 0.9896, 0.4195], ["Al", 0.884, 0.6554, 0.5236], ["O", 0.5533, 0.5789, 0.5833], ["Al", 0.6266, 0.1908, 0.5931], ["Al", 0.2621, 0.3716, 0.6707], ["Al", 0.1064, 0.9172, 0.3709], ["O", 0.8105, 0.534, 0.314], ["O", 0.951, 0.367, 0.5952], ["O", 0.8279, 0.7046, 0.6237], ["O", 0.1602, 0.9579, 0.4335], ["O", 0.9671, 0.195, 0.3467], ["O", 0.5863, 0.4876, 0.6563], ["O", 0.2968, 0.4015, 0.6045], ["Al", 0.8699, 0.4271, 0.5546], ["Ta", 0.9987, 0.0602, 0.5703], ["O", 0.7259, 0.51, 0.808], ["O", 0.1544, 0.2075, 0.6858], ["O", 0.1921, 0.0118, 0.7084], ["Al", 0.1596, 0.2526, 0.481], ["O", 0.3448, 0.9994, 0.8333], ["Ta", 0.1734, 0.5386, 0.5023], ["Ta", 0.0625, 0.3887, 0.2706], ["O", 0.3673, 0.679, 0.4984], ["O", 0.6943, 0.8318, 0.2335], ["Al", 0.7039, 0.4069, 0.4601], ["O", 0.1993, 0.5172, 0.4318], ["O", 0.4396, 0.5921, 0.3777], ["O", 0.3668, 0.2811, 0.6521], ["O", 0.5178, 0.9499, 0.7918], ["Al", 0.6448, 0.3694, 0.8414], ["Al", 0.329, 0.9794, 0.5817], ["O", 0.7799, 0.7099, 0.5343], ["O", 0.3937, 0.3259, 0.5377], ["O", 0.0378, 0.2395, 0.4432], ["O", 0.883, 0.977, 0.3096], ["O", 0.5918, 0.8044, 0.4411], ["Ta", 0.5224, 0.8208, 0.4977], ["Ta", 0.3543, 0.9184, 0.3706], ["O", 0.1384, 0.4064, 0.6551], ["O", 0.8657, 0.7519, 0.7393], ["O", 0.1906, 0.552, 0.5738], ["O", 0.4875, 0.0821, 0.5611], ["O", 0.6247, 0.8293, 0.3359], ["Ta", 0.2819, 0.5705, 0.3723], ["O", 0.6114, 0.074, 0.8827], ["O", 0.7124, 0.1929, 0.7364], ["Al", 0.2342, 0.1258, 0.6585], ["O", 0.779, 0.1002, 0.8049], ["O", 0.1796, 0.7051, 0.5173], ["O", 0.749, 0.2632, 0.5474], ["O", 0.9427, 0.9662, 0.709], ["Al", 0.9694, 0.0478, 0.3661], ["Al", 0.5237, 0.1157, 0.4969], ["O", 0.8089, 0.1623, 0.4251], ["O", 0.9912, 0.2244, 0.2504], ["O", 0.5281, 0.9763, 0.4861], ["O", 0.6128, 0.8139, 0.5509], ["O", 0.6668, 0.7412, 0.6666], ["Al", 0.4479, 0.943, 0.7328], ["Al", 0.4311, 0.3083, 0.4797], ["Al", 0.1491, 0.3867, 0.5889], ["O", 0.1114, 0.0554, 0.3586], ["O", 0.6923, 0.6731, 0.3941], ["O", 0.1781, 0.3812, 0.5192], ["O", 0.884, 0.3396, 0.8161], ["O", 0.7036, 0.8624, 0.7607], ["O", 0.5899, 0.216, 0.8154], ["O", 0.2917, 0.1848, 0.7947], ["O", 0.5711, 0.4171, 0.4568], ["Al", 0.1479, 0.6727, 0.5867], ["O", 0.4474, 0.9261, 0.3029], ["O", 0.6179, 0.6618, 0.85], ["O", 0.7603, 0.7075, 0.3025], ["O", 0.4067, 0.1496, 0.4765], ["Al", 0.8803, 0.1158, 0.2924], ["O", 0.3776, 0.0785, 0.384], ["Al", 0.3491, 0.3198, 0.8323], ["Ta", 0.7051, 0.7418, 0.5877], ["O", 0.1008, 0.9069, 0.7859], ["Al", 0.0253, 0.884, 0.7278], ["O", 0.6229, 0.59, 0.7486], ["Al", 0.957, 0.2731, 0.3994], ["O", 0.0667, 0.5982, 0.6438], ["O", 0.2955, 0.8505, 0.7162], ["O", 0.0156, 0.2126, 0.592], ["Al", 0.2275, 0.8906, 0.6696], ["O", 0.5567, 0.0037, 0.3809], ["O", 0.3121, 0.0394, 0.6358], ["Al", 0.5861, 0.2151, 0.7506], ["O", 0.0008, 0.4644, 0.5069], ["Al", 0.0174, 0.4384, 0.6554], ["O", 0.9866, 0.6584, 0.5725], ["O", 0.7212, 0.1088, 0.6115], ["O", 0.9618, 0.7757, 0.3724], ["O", 0.1432, 0.4991, 0.2212], ["Al", 0.5701, 0.5359, 0.8117], ["O", 0.3138, 0.727, 0.3591], ["O", 0.5118, 0.3857, 0.8489], ["Al", 0.5507, 0.5883, 0.693], ["O", 0.4366, 0.0841, 0.7404], ["O", 0.2546, 0.8251, 0.6093], ["O", 0.7243, 0.0678, 0.2916], ["O", 0.5893, 0.9715, 0.7043], ["O", 0.0789, 0.1028, 0.5085], ["O", 0.882, 0.1962, 0.9046], ["Ta", 0.666, 0.3901, 0.6612], ["O", 0.7944, 0.495, 0.4046], ["Ta", 0.2691, 0.0302, 0.7794], ["Al", 0.7814, 0.83, 0.717], ["Al", 0.7085, 0.1141, 0.6764], ["O", 0.024, 0.2303, 0.7616], ["Ta", 0.1661, 0.8344, 0.4809], ["O", 0.7353, 0.3443, 0.8867], ["O", 0.2838, 0.2502, 0.4461], ["Al", 0.768, 0.5901, 0.7523], ["Al", 0.2926, 0.1106, 0.4289], ["O", 0.2912, 0.8456, 0.4334], ["Al", 0.8514, 0.198, 0.572], ["O", 0.4007, 0.4569, 0.7954], ["Al", 0.5036, 0.0472, 0.837], ["O", 0.8009, 0.491, 0.5108], ["Al", 0.9999, 0.1316, 0.7103], ["Al", 0.5875, 0.7278, 0.388], ["O", 0.9224, 0.3991, 0.2879], ["O", 0.3888, 0.5017, 0.699], ["Ta", 0.8069, 0.6406, 0.3658], ["O", 0.9917, 0.74, 0.4772], ["O", 0.938, 0.3929, 0.7102], ["O", 0.5732, 0.3237, 0.5968], ["O", 0.2042, 0.8735, 0.3396], ["O", 0.8469, 0.9206, 0.5906], ["Ta", 0.835, 0.4094, 0.3464], ["O", 0.8151, 0.5388, 0.6982], ["Ta", 0.8934, 0.2663, 0.7574], ["O", 0.9631, 0.4143, 0.3849], ["H", 0.1815, 0.5146, 0.1874], ["H", 0.4019, 0.8806, 0.2744], ["H", 0.7026, 0.8989, 0.2129], ["H", 0.771, 0.6691, 0.2735], ["H", 0.3783, 0.4692, 0.7621], ["H", 0.1626, 0.2565, 0.8759], ["H", 0.8031, 0.4157, 0.9031], ["H", 0.6547, 0.7427, 0.8343]]}, "definitions": "The barrier for holes is the channel's valence edge less the insulator's, and that for electrons is the insulator's conduction edge less the channel's. By our own rule, the glass's valence edge passes over one filled level for every 20 anions, which in oxides usually puts it 0.2 to 0.7 eV under the highest, and with nitrogen can put it further. Its conduction edge passes over up to as many empty levels that are spread over fewer than ten atoms.", "run_times": ["r²SCAN and HSE06 on the channel in our DFT code, 2 runs (3 to 12 atoms): 17 to 235 s each on 16 vCPUs (AMD EPYC, Intel Xeon).", "melt, quench and vibrations of the glass with PET-MAD, 6 runs (112 atoms): 2,034 to 2,178 s each on 4 vCPUs (AMD EPYC).", "r²SCAN relaxation of the glass in our DFT code, 6 runs (112 atoms): 104 to 454 s each on 16 vCPUs (AMD EPYC, Intel Xeon).", "levels of the glass in our DFT code, once with HSE06 and twice with dielectric-dependent PBE0, 6 runs (112 atoms): 170 to 621 s each on 16 vCPUs (AMD EPYC, Intel Xeon).", "melt and quench of the film with PET-MAD, 16 runs (163 atoms): 2,739 to 3,248 s each on 4 vCPUs (AMD EPYC).", "relaxation of the sheet on the film with PET-MAD and D3, 16 runs (199 atoms): 315 to 907 s each on 4 vCPUs (AMD EPYC, Intel Xeon).", "r²SCAN+rVV10 relaxation of the stack in our DFT code, 16 runs (199 atoms): 102 to 354 s each on 16 vCPUs (AMD EPYC, Intel Xeon)."]}